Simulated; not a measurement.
{"formula": "Sr2Au3P", "space_group": "Fmmm", "property": "Mössbauer parameters", "of": {"nucleus": "197Au"}, "method": {"name": "r²SCAN", "program": "dft", "known_error": "Those of linear gold(I) were 11 to 38% too small, and those of square-planar gold(III) up to 1.9 mm/s off, most of all where the measured one is near zero."}, "notes": ["Spin–orbit coupling is left out, which can move the gradients at and beside Au. In our tests it moved some heavy elements' by next to nothing, and Bi's in Bi₂Se₃ by over half.", "The line was fitted to shifts from −1.47 to +2.45 mm/s, so one outside that range may be further off."], "structure": {"cell": {"a": 8.15, "b": 9.074, "c": 15.831}, "sites": [["Sr", "8f", 0.25, 0.25, 0.25], ["Sr", "8g", 0.2356, 0, 0], ["Au", "8i", 0, 0, 0.1744], ["Au", "16m", 0, 0.2341, 0.4127], ["P", "8i", 0, 0, 0.334]], "relaxed_in": "r²SCAN", "starting_structure": "a calculated one from the Alexandria database"}, "values": {"sites": {"Au1": {"isomer_shift_mm_per_s": null, "quadrupole_splitting_mm_per_s": 4.67, "Vzz_1e21_V_per_m2": 41.6, "asymmetry": 0.61, "Vzz_axis": "along a"}, "Au2": {"isomer_shift_mm_per_s": null, "quadrupole_splitting_mm_per_s": 4.9, "Vzz_1e21_V_per_m2": 43.0, "asymmetry": 0.68, "Vzz_axis": "along a"}}}, "ground_state": {"method": "r²SCAN", "program": "dft", "energy_above_hull_meV_per_atom": 42, "magnetic_order": "none"}, "notes_on_the_results": {"notes": ["The parameters are for atoms at rest. Velocities are for the γ ray of 77.3 keV. The splitting has the sign of eQVzz, for the ground level's tabulated quadrupole moment Q of +547 mb (Stone, IAEA, INDC(NDS)-0833, 2021). A site's number counts its element's sites in the structure's order.", "At Au1 the isomer shift comes out as +4.90 mm/s.", "At Au2 the isomer shift comes out as +4.76 mm/s.", "By Löwdin's projections in the DFT code, Au1's d orbitals hold 9.68 electrons, and dxy + dx²−y² − (dxz + dyz)/2 − dz² is −0.04, with z along the axis of Vzz; Au2's d orbitals hold 9.67 electrons, and dxy + dx²−y² − (dxz + dyz)/2 − dz² is −0.04, with z along the axis of Vzz. These counts move charge from anions to cations, so they compare only between sites with like neighbours, and to about 0.03 electron. A positive imbalance makes Vzz more positive, but uneven p orbitals, which aren't counted, often outweigh it.", "The isomer shift is against a source in Pt, from the density at the nucleus by a straight line that is fitted to the measured shifts of 12 sites. It misses those by nearly a fifth of their range, so the shift isn't given as a value."]}, "run_times": {"this_property": ["r²SCAN single point with electric field gradients (12 atoms, 720 k-points): 2.0 min on 4 vCPUs (Intel Xeon).", "r²SCAN single point with electric field gradients on a coarser k-mesh as a check (12 atoms, 288 k-points): 84 s on 4 vCPUs (Intel Xeon).", "r²SCAN single point (12 atoms, 288 k-points): 75 s on 4 vCPUs (AMD EPYC).", "Together these used 19 vCPU-minutes."]}}